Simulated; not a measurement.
{"formula": "Ba2HTeO6", "space_group": "P1", "property": "band gap", "method": {"name": "HSE06, without phonons or spin–orbit coupling, but for the values that name the coupling", "program": "dft", "known_error": "We have no test on such magnets, and in our tests on 44 magnetic insulators of 3d metals HSE06 missed the measured gap by 0.7 eV on average."}, "notes": ["Whether the gap is direct is judged in the zone of the magnetic cell, which is twice as large as the crystal's primitive cell and folds its bands.", "That is with the moments along c, and is only an estimate, since a magnet's band edges may be other states in the two methods.", "The remaining notes are on the crystal's structure and ground state.", "r²SCAN can choose the wrong magnetic order, or give one to a crystal that really has none."], "values": {"band_gap_eV": 2.42, "gap_type": "indirect", "least_direct_gap_eV": 2.51, "band_gap_with_spin_orbit_eV": 2.42, "sizes_of_the_largest_moments_within_atomic_spheres_μB": {"O": 0.48}}, "structure": {"cell": {"a": 5.283, "b": 6, "c": 6.161, "alpha": 99.33, "beta": 112.47, "gamma": 114.76}, "sites": [["Ba", "1a", 0, 0, 0], ["Ba", "1a", 0.0141, 0.5616, 0.4461], ["H", "1a", 0.6858, 0.044, 0.4719], ["Te", "1a", 0.4912, 0.2756, 0.7136], ["O", "1a", 0.0384, 0.1051, 0.5118], ["O", "1a", 0.4445, 0.0167, 0.8615], ["O", "1a", 0.482, 0.0386, 0.4349], ["O", "1a", 0.5747, 0.5296, 1.0093], ["O", "1a", 0.5498, 0.5254, 0.5554], ["O", "1a", 0.9555, 0.4709, 0.945]], "relaxed_in": "r²SCAN", "starting_structure": "a calculated one from the Alexandria database"}, "ground_state": {"method": "r²SCAN", "program": "dft", "energy_above_hull_meV_per_atom": 90, "band_gap_eV": 0.98, "band_gap_with_spin_orbit_eV": 0.98, "magnetic_order": "antiferromagnetic"}, "notes_on_the_results": {"notes": ["Spin–orbit coupling doesn't change the gap in r²SCAN on this structure, and so is taken not to change HSE06's."]}, "run_times": {"this_property": ["HSE06 single point with band energies (20 atoms, 30 k-points, bands at 3 k-points, spin-polarised): 9.4 min on 16 vCPUs (AMD EPYC)."]}}